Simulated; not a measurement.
{"formula": "MoSi2", "space_group": "P6_222", "property": "elastic stiffness", "method": {"name": "r²SCAN, from the stresses under strains of about 1% with the atoms relaxed, at 0 K", "program": "dft", "known_error": "In our tests of r²SCAN on semiconductors and insulators without moments, the bulk modulus was typically 6% from the measured one (167 crystals), and the shear modulus 4%, mostly too high (57)."}, "notes": ["The constants are the independent ones, in Voigt's notation, with x along a and y in the plane of a and b.", "The first three moduli are a polycrystal's, as Hill's means of Reuss's and Voigt's bounds, and they give the sound speeds and the Debye temperature. The hydrostatic bulk modulus is a single crystal's, in the limit of zero pressure. The minimum conductivity is Cahill's estimate of what vibrations alone would carry in the same solid fully disordered, at high temperature, and isn't the crystal's.", "An elastically stable crystal can still have unstable vibrations.", "The remaining notes are on the crystal's structure and ground state.", "A real form can lie above another if it is made at high pressure or temperature. DFT can also misrank two forms, as r²SCAN puts rutile above anatase, and hcp Co above bcc.", "In an intermetallic compound, boride, carbide or silicide of a transition metal, the gap in r²SCAN can be too wide as well as too narrow."], "structure": {"cell": {"a": 4.584, "c": 6.577}, "sites": [["Mo", "3c", 0.5, 0, 0], ["Si", "6i", 0.1639, 0.3278, 0]], "relaxed_in": "r²SCAN", "starting_structure": "a calculated one from the Materials Project"}, "values": {"bulk_modulus_GPa": 222, "shear_modulus_GPa": 165, "young_modulus_GPa": 397, "poisson_ratio": 0.2, "elastically_stable": true, "elastic_constants_GPa": {"C11": 441, "C12": 75.9, "C13": 129, "C33": 448, "C44": 157}, "density_g_per_cm3": 6.33, "hydrostatic_bulk_modulus_GPa": 221, "bulk_modulus_bounds_GPa": [221, 222], "shear_modulus_bounds_GPa": [164, 166], "universal_anisotropy_index": 0.04, "bulk_over_shear_modulus": 1.34, "young_moduli_along_x_y_z_GPa": [400, 400, 383], "linear_compressibilities_along_x_y_z_per_TPa": [1.61, 1.61, 1.3], "longitudinal_sound_speed_km_per_s": 8.35, "transverse_sound_speed_km_per_s": 5.1, "mean_sound_speed_km_per_s": 5.64, "debye_temperature_K": 708, "minimum_lattice_thermal_conductivity_W_per_m_K": 1.8}, "measured": ["Measured on MoSi2 (I4/mmm): Debye temperature 684 K.", "Measured on MoSi2 (I4/mmm): Debye temperature 759 K (single crystal, from elastic constants, from pulse-echo elastic constants at room temperature).", "Measured on MoSi2 (I4/mmm): Poisson's ratio 0.17 (298 K, approximate value).", "Measured on MoSi2 (tetragonal, I4/mmm): Poisson's ratio 0.165 (about 95% dense, 5.991 g/cc).", "Measured on MoSi2 (I4/mmm): Poisson's ratio 0.15 (single crystal, ultrasonic pulse echo at room temperature).", "Measured on MoSi2 (I4/mmm): Young's modulus 440 GPa (at room temperature).", "Measured on MoSi2 (I4/mmm): Young's modulus 407 GPa (ceramic, sintered).", "Measured on MoSi2 (tetragonal, I4/mmm): bulk modulus 191.8 GPa (sample density 5.991 g/cm3, about 96% dense).", "Measured on MoSi2 (tetragonal, I4/mmm): bulk modulus 193.5 GPa (about 96% dense, 6.041 g/cc).", "Measured on MoSi2 (tetragonal, I4/mmm): bulk modulus 188.7 GPa (298 K, sample density 5.966 g/cm3, about 95% dense).", "Measured: density 6.29 g/cm³ (C40, hexagonal, X-ray).", "Measured: density 6.32 g/cm³ (β, CrSi2 type).", "Measured on MoSi2 (tetragonal, I4/mmm): shear modulus 162.9 GPa (298 K, about 95% dense, 5.966 g/cc).", "Measured on MoSi2 (I4/mmm): shear modulus 191 GPa."], "ground_state": {"method": "r²SCAN", "program": "dft", "energy_above_hull_meV_per_atom": 30, "magnetic_order": "none"}, "notes_on_the_results": {"notes": ["The remaining notes are on the crystal's structure and ground state.", "The crystal lies 30 meV per atom above another structure of this formula, a measured one (COD 1010282) in space group I4/mmm."]}, "run_times": {"this_property": ["r²SCAN relaxation in a fixed cell for the elastic constants, 4 runs (9 atoms, 1,521 k-points): from 8 s (3 steps) to 41 s (4 steps) on 16 vCPUs (AMD EPYC), summing to 98 s."]}}